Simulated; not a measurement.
{"formula": "ZnRh2Se4", "space_group": "Fd-3m", "property": "point defect", "of": {"defect": "Tm on Zn's site"}, "method": {"name": "DD-RSH-CAM supercell at one k-point, with the atoms held where r²SCAN left them after a search in PBEsol, and corrected for its size, with the 4f electrons of Tm held in the core, as many as Tm³⁺ has", "program": "VASP 6.6.1, with our DFT code for the band gap and the permittivities, and pydefect 0.10.1 for the correction", "known_error": "This sort of defect wasn't checked systematically, but donors' levels deeper than 0.1 eV were 0.4 eV from measured ones on average, and anion vacancies' 0.2 eV; any level at which the 4f shell of Tm gains or loses an electron is missing, and so is any charge that needs one."}, "notes": ["Charges from +1 to −1 were calculated, in a supercell of 56 atoms whose images lie 10.5 Å apart. There, at one mean-value k-point, away from Γ, VASP relaxed ten defect structures with PBEsol, and then, with r²SCAN, the best at each charge that the defect held. A relaxation stops, often at its first step in the second functional, once it is predicted to gain under 4 meV more in the first or 8 meV in the second, and that gain is counted. One that runs out of steps may have up to 50 meV left. The size correction (after Kumagai and Oba) uses a static permittivity of 15.4.", "Only the nearest neighbours are listed, so longer bonds may be left out.", "A shallow level's depth isn't the hybrid's own, since the model takes its mass and permittivity from the study in r²SCAN."], "caution": "Some of these results are doubtful; see the notes after them.", "structure": {"origin_choice": 2, "cell": {"a": 10.454}, "sites": [["Zn", "8a", 0.125, 0.125, 0.125], ["Rh", "16d", 0.5, 0.5, 0.5], ["Se", "32e", 0.2623, 0.2623, 0.2623]], "relaxed_in": "r²SCAN", "starting_structure": "a calculated one, made by putting other elements into a structure from the Materials Project or the Crystallography Open Database and relaxing it with the learned potential PET-OMat"}, "values": {"host_band_gap_eV": 1.35, "stable_charges": [1, 0], "further_charges_may_be_stable": true, "transition_levels": [{"charges": "+1/0", "above_valence_band_eV": 1.34, "below_conduction_band_eV": 0.02, "kind": "shallow donor"}]}, "ground_state": {"method": "r²SCAN", "program": "our DFT code", "energy_above_hull_meV_per_atom": 5, "magnetic_order": "none"}, "notes_on_the_results": {"notes": ["VASP then ran DD-RSH-CAM on two of the defect's structures and on the perfect cell, with the atoms held. Those are the states that were stable in r²SCAN or might become so, and the hybrid hasn't tested any other charge. The valence-band top is the perfect cell's highest level, moved by r²SCAN's step from its k-point to the true top, and the gap of 1.4 eV is DD-RSH-CAM's by our DFT code. DD-RSH-CAM's share of exact exchange falls from 100% at short range to 7% at long range, which is the inverse of the crystal's electronic permittivity, and is half way between at 0.4 Å. Where a band edge is made of d levels whose shell isn't full, DD-RSH-CAM's gap can be far too wide: by 1 to 3 eV in the monoxides from MnO to NiO (Liu et al., 2020, J. Phys.: Condens. Matter 32, 015502). In our tests it is 0.7 eV too wide in TiO₂, whose shell is empty, and in LiCoO₂, whose cobalt has no moment, it is 6.5 eV where HSE06 gives 4.2.", "As the Fermi level rises through the gap, the defect's charge goes from +1 to 0. (+1/0) is shallow: no deeper state of its electron was found, and a hydrogen-like model with a calculated band mass of 0.32 free-electron masses binds it by roughly 0.018 eV. No negative state was found to be stable in the gap.", "Counting from the valence-band top, the study from r²SCAN's energies, in HSE06's gap of 1.3 eV, has (+1/0) shallow, about 0.018 eV from the conduction-band bottom by a hydrogen-like model.", "At a charge of +1, it has 4 Se at 2.63 Å, where Zn had 4 Se at 2.49 Å.", "In DD-RSH-CAM some of the charge is in a band at a charge of 0, so that state is left out.", "The 4f electrons of Tm are held in the core, so any band edge, level or trapping that they would bring is left out. This method can miss carriers that trap themselves on low-spin Co in its oxides, so it may miss one on Rh here, and a shallow level may in truth be deep. At a charge of −1 the extra electrons spread widely from each of the search's usual starting structures that settled in PBEsol, whose conduction band lies too low. So four distorted starting structures were relaxed again at a k-point where that band lies 0.30 eV higher. None gave a settled structure with those electrons localised in the gap. A DX centre isn't ruled out.", "These further numbers aren't settled. A state at a charge of 0 isn't counted, since some of the charge is in a band. If it is counted, then by DD-RSH-CAM's own states, at +1 and 0, (+1/0) lies 0.06 eV inside the conduction band. The energy of so spread an electron depends on the cell. At its one k-point, the perfect crystal's lowest empty level lies 0.35 eV above the conduction-band bottom, and the electron gains up to 0.13 eV by exchange with itself.", "The remaining notes are on the crystal's structure and ground state.", "At its size, the gap in r²SCAN is typically 20 to 40% too narrow, by our tests, and can be under half the real one."]}, "run_times": {"this_property": ["Our DFT code, r²SCAN DFPT permittivity and Born charges with their ground state (14 atoms, 5×5×5 k-mesh, further k-points of its own for the field's response): 24 s on 16 vCPUs (AMD EPYC).", "Our DFT code, RPA@r²SCAN dielectric matrix at one q-point with its ground state (14 atoms, 4 k-points, 1,192 empty bands, 150 eV screening cutoff): 20 s on 16 vCPUs (AMD EPYC).", "Our DFT code, DD-RSH-CAM single point (14 atoms, 4×4×4 k-mesh): 97 s on 16 vCPUs (Intel Xeon).", "Our DFT code, DD-RSH-CAM's screened stand-in single point with band energies (14 atoms, 4×4×4 k-mesh, bands at 3 k-points): 86 s on 16 vCPUs (AMD EPYC).", "Our DFT code, r²SCAN single point (14 atoms, 3×3×3 k-mesh): 6 s on 4 vCPUs (AMD EPYC).", "Our DFT code, HSE06 single point with band energies (14 atoms, 4×4×4 k-mesh, bands at 3 k-points): 89 s on 16 vCPUs (AMD EPYC).", "Our DFT code, r²SCAN single point with band energies (14 atoms, 4×4×4 k-mesh, bands at 4 k-points): 9 s on 4 vCPUs (Intel Xeon).", "Our DFT code, r²SCAN DFPT Γ-point phonons, permittivity and Born charges with their ground state (14 atoms, 5×5×5 k-mesh, further k-points of its own for the field's response): 72 s on 16 vCPUs (AMD EPYC).", "pydefect, finite-size charge corrections, 10 runs: 2 to 3 s each on 4 vCPUs (AMD EPYC), summing to 22 s.", "Its runs, timed or not, include those on the perfect crystal, and the semilocal search for the defect's structures."]}}